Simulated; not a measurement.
{"formula": "Ca2PtSi2", "space_group": "C2/m", "property": "plasma frequency and Fermi velocity", "method": {"name": "r²SCAN", "program": "The DFT code and BoltzTraP2 26.3.1", "known_error": "In our tests on 28 metals, its plasma frequencies missed the measured ones by 13% in the median and were mostly too high, most of all in the magnets Fe and FeSn, at 1.7 and 2.6 times the measured."}, "notes": ["BoltzTraP2 interpolated the bands from 796 irreducible k-points. The sums over the Fermi surface are at 300 K, without spin–orbit coupling. The plasma frequency is Drude's, unscreened. All electrons are taken to have one mean free path λ, which isn't calculated. Correlations that make electrons heavier are left out."], "structure": {"cell": {"a": 10.545, "b": 4.311, "c": 10.384, "beta": 118.86}, "sites": [["Ca", "4i", 0.0042, 0, 0.324], ["Ca", "4i", 0.1918, 0, 0.11], ["Pt", "4i", 0.2707, 0, 0.6492], ["Si", "4i", 0.3545, 0, 0.4464], ["Si", "4i", 0.4926, 0, 0.1132]], "relaxed_in": "r²SCAN", "starting_structure": "a calculated one from the Open Quantum Materials Database"}, "values": {"plasma_frequency_eV": 3.44, "rms_fermi_velocity_1e5_m_per_s": 5.28, "resistivity_times_mean_free_path_1e-16_ohm_m2": 23.4, "lowest_plasma_frequency_eV": 2.08, "highest_plasma_frequency_eV": 4.49, "resistivity_times_mean_free_path_along_best_axis_1e-16_ohm_m2": 14.1, "resistivity_times_mean_free_path_along_worst_axis_1e-16_ohm_m2": 55.6}, "ground_state": {"method": "r²SCAN", "program": "dft", "energy_above_hull_meV_per_atom": 33, "magnetic_order": "none"}, "notes_on_the_results": {"notes": ["The plasma frequency is 4.49 eV along b, 3.30 at 13° from the normal to the bc plane and 2.08 at 13° from c, with a root mean square of 3.44. On their own k-mesh, these sums have 0.34 states per eV and atom at the Fermi level.", "The resistivity times λ is 14.1 × 10⁻¹⁶ Ω m² along b, 25.2 at 13° from the normal to the bc plane and 55.6 at 13° from c, with a harmonic mean of 23.4."]}, "run_times": {"this_property": ["r²SCAN single point with band energies, 5 runs (10 atoms, 240 k-points): from 10 s (bands at 128 k-points) to 23 s (bands at 320 k-points) on 16 vCPUs (AMD EPYC), summing to 83 s.", "BoltzTraP2, band interpolation and Boltzmann transport, 3 runs (10 atoms, 5 bands): from 3 s (282 irreducible k-points) to 5 s (796 irreducible k-points) on 4 vCPUs (AMD EPYC), summing to 12 s.", "Together these used 23 vCPU-minutes."]}}